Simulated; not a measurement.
{"formula": "KVBrCl6", "space_group": "C2", "property": "relaxed structure and formation energy", "method": {"name": "r²SCAN+rVV10", "program": "dft"}, "notes": ["A learned potential took the relaxation's first steps, and DFT finished it. No distortion of lower symmetry was looked for, except any that an order of spins or orbitals brings, so the crystal may be unstable against one.", "The hull is built from a list of measured and predicted phases of these elements, in the same method. Most of those were relaxed by a learned potential and then loosely by DFT, which in a few left the potential's cell as it was.", "In our tests the cohesive energies of 22 transition metals missed by 0.4 eV per atom on average, and a compound carries its elements' errors in proportion.", "A label such as Cl1 counts that element's sites, in the structure's order.", "The formation energy is relative to bcc K, bcc V, solid Br₂ and Cl₂ molecules.", "Our list of phases has no other structure of this formula, so none was compared.", "Without a U, the gap in r²SCAN+rVV10 of a compound with moments on an open d shell can be several times too narrow.", "r²SCAN+rVV10 can choose the wrong magnetic order, or give one to a crystal that really has none."], "caution": "Some of these results are doubtful; see the notes after them.", "structure": {"cell": {"a": 7.44, "b": 13.056, "c": 5.814, "beta": 113.3}, "sites": [["K", "2a", 0, 0, 0], ["V", "2a", 0, 0.6563, 0], ["Br", "2b", 0, 0.2986, 0.5], ["Cl", "4c", 0.1503, 0.8014, 0.3146], ["Cl", "4c", 0.1725, 0.5399, 0.283], ["Cl", "4c", 0.2386, 0.6909, 0.8746]], "relaxed_in": "r²SCAN+rVV10", "before_relaxation": {"source": "a calculated one from the Alexandria database", "space_group": "C2", "cell": {"a": 7.719, "b": 13.372, "c": 6.322, "beta": 114.88}, "sites": [["K", "2a", 0, 0, 0], ["V", "2a", 0, 0.6549, 0], ["Br", "2b", 0, 0.2963, 0.5], ["Cl", "4c", 0.1562, 0.799, 0.299], ["Cl", "4c", 0.1717, 0.5422, 0.2648], ["Cl", "4c", 0.2268, 0.6894, 0.8781]]}}, "values": {"formation_energy_eV_per_atom": -1.337, "energy_above_hull_meV_per_atom": 56, "cohesive_energy_eV_per_atom": 3.03, "band_gap_eV": 0.68, "gap_is_direct": false, "least_direct_gap_eV": 0.71, "density_g_per_cm3": 2.45, "volume_Å3_per_atom": 28.81, "magnetic_order": "ferromagnetic", "kind_of_order_is_decided_in_this_method": false, "net_moment_μB_per_formula_unit": 1.0, "dimensions_of_bonding": 3, "is_polar": true, "nearest_neighbours_Å": {"V–Cl": 2.22, "Br–Cl": 2.39, "K–Cl": 3.07}, "neighbours": {"K": "8 Cl (6 at 3.07 to 3.48 and 2 at 3.94 Å) [4 more Cl at 4.58 to 4.64 Å]", "V": "6 Cl (2 at 2.22, 2 at 2.23 and 2 at 2.56 Å) [VCl₆ octahedron, uneven bonds, angles 78 to 101°]", "Br": "2 Cl at 2.39 Å (178° apart)", "Cl1": "1 Br at 2.39 Å, 1 V at 2.56 Å (Br–Cl–V 114°) and 1 K at 3.11 Å", "Cl2": "1 V at 2.23 Å and 2 K at 3.48 and 3.94 Å", "Cl3": "1 V at 2.22 Å and 1 K at 3.07 Å"}, "lowest_mixture_of_other_formulas": [{"formula": "K2VCl6", "space_group": "I4/mmm", "share_of_atoms": 0.5, "formation_energy_eV_per_atom": -1.906, "structure_is_from": "the Materials Project"}, {"formula": "VCl5", "space_group": "P-1", "share_of_atoms": 0.333, "formation_energy_eV_per_atom": -1.276, "structure_is_from": "the Materials Project"}, {"formula": "Br2Cl", "space_group": "P-1", "share_of_atoms": 0.167, "formation_energy_eV_per_atom": -0.093, "structure_is_from": "our own calculations"}], "energy_above_that_mixture_meV_per_atom": 56}, "notes_on_the_results": {"notes": ["The magnetic order is undecided, since the lowest states are too close to rank with confidence.", "The band gap is indirect, from the zone-boundary point k = (0, 0, 0.5) to the zone-boundary point k = (0, 1, 0). Both edges of the gap belong to the majority spin. The least direct gap within one spin lies at the zone-boundary point k = (0, 0, 0.5). Here k is in the reciprocal axes of the conventional cell."], "on_the_method": {"known_error": "On compounds with a large volume per atom in our tests, it missed measured formation enthalpies by 0.06 eV per atom and volumes by 1.7% on average. Its competing phases and elements may have used any of our builds. Put on one zero, their energies agreed within 0.13 meV per atom in nine of ten, but about one magnetic run in fifty ended in another state."}}, "run_times": {"relaxation_and_ground_state": ["The learned potential PET-OMat, first guess at the structure, which DFT may not use (9 atoms): 14 s on 4 vCPUs (AMD EPYC).", "r²SCAN+rVV10 single point, 2 runs (9 atoms): 14 s (80 k-points, light settings) and 24 s (36 k-points, spin-polarised) on 4 vCPUs (Intel Xeon).", "r²SCAN+rVV10 single point, 20 runs (spin-polarised): from 10 s (9 atoms, 80 k-points, light settings) to 36 s (18 atoms, 80 k-points) on 16 vCPUs (Intel Xeon), summing to 6.3 min.", "r²SCAN+rVV10 relaxation, 2 runs (9 atoms, 80 k-points, spin-polarised): 15 s (2 steps) and 68 s (8 steps) on 16 vCPUs (Intel Xeon).", "r²SCAN+rVV10 single point with band energies, 2 runs (9 atoms, 160 k-points, spin-polarised): 24 s (bands at 32 k-points) and 47 s (bands at 164 k-points) on 16 vCPUs (Intel Xeon).", "Together these used 2.4 vCPU-hours."]}}